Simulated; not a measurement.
{"material": "amorphous Zn₅₆Sn₃₄W₁₀ oxide", "family": "amorphous oxide semiconductors", "design": {"base": "Zn", "second": "Sn", "second_percent": 34, "third": "W", "third_percent": 10, "fourth": null, "fourth_percent": 0}, "nominal_atomic_percent": {"O": 60.63, "Sn": 13.39, "W": 3.94, "Zn": 22.05}, "method": "One cell of this glass, which learned potentials quenched from the melt and DFT then relaxed. One cell's values scatter about the glass's. Springs kept the hot anions from pairing. So fast a quench leaves more disorder than a real glass has, and the composition may really crystallise or unmix. VASP then calculated the cells in r²SCAN+rVV10 at one k-point, without spin. A cell counts as relaxed if no force is over 0.15 eV/Å. A learned potential proposes how the ions follow a strain or a field, and directions in which it slides are pinned. That can leave one cell's modulus a fifth too high. The moduli are Voigt's averages, an upper bound. Neighbours are counted within 1.32 times the cation's usual distance to its three nearest anions, and their means are over the cations. The mean bond length averages each kind of bond's median. The formation energy is from the elements' crystals and molecules, whose runs had their own cutoff and k-meshes, with no correction. The electrons' responses are plain r²SCAN's. The spectrum is of independent electrons on a finer mesh, with the empty bands raised by HSE06's shift. Tauc's line is fitted where α is 30,000 to 200,000 per cm, and no gap is given where it ends well below the cells' lowest transitions. The index is at 633 nm, from ε∞ in a finite field, with that spectrum's dispersion.", "check_against_measurements": {"summary": "Against measurements on dense films and bulk glasses of oxides and oxynitrides, this method's mean error, and its root-mean-square error in a change, were: density 1% low and 5% (45 cases); Young's modulus 18% low and 21% (29 cases); index 1% high and 3% (34 cases); dielectric constant κ 3% low and 37% (76 cases); Tauc gap 13% low and 23% (31 cases, and 1 with no value). Over amorphous materials of all sorts, they were 1% high and 2% for 50 bond lengths, and 1% high and 13% for 53 coordination numbers. No formation energy or thermal conductivity was compared.", "properties": {"density": {"bar": "met", "least_change_taken_as_resolved": "12%"}, "Young's modulus": {"bar": "missed, with an error in a change of 21% (23% among films), against a bar of 11% and 64% for predicting no change", "least_change_taken_as_resolved": "26%"}, "refractive index": {"bar": "missed, with an error in a change of 4.1% among films, against a bar of 3.5% and 19% for predicting no change", "least_change_taken_as_resolved": "7%"}, "dielectric constant κ": {"bar": "missed, with an error in a change of 37% (45% among films), against a bar of 15% and 90% for predicting no change", "least_change_taken_as_resolved": "57%"}, "mean bond length": {"bar": "missed, with an error in a change of 2.7% among films, against a bar of 2% and 22% for predicting no change", "least_change_taken_as_resolved": "4%"}, "mean coordination number": {"bar": "missed, with an error in a change of 13% (15% among films), against a bar of 10% and 69% for predicting no change", "least_change_taken_as_resolved": "17%"}}}, "atoms_in_the_cell": {"O": 60, "Sn": 13, "W": 4, "Zn": 22}, "density_g_per_cm3": 6.262, "youngs_modulus_gpa": 90.641, "mean_coordination": 4.872, "mean_bond_length_angstrom": 1.998, "formation_energy_ev_per_atom": -1.739, "bulk_modulus_gpa": 90.072, "shear_modulus_gpa": 34.017, "failures": [], "structure_from_the_learned_potential": {"cubic_cell_side_angstrom": 10.782, "positions_angstrom": {"O": [[8.82, 8.657, 7.855], [1.741, 10.503, 9.191], [8.686, 6.156, 6.668], [5.692, 4.397, 6.602], [7.177, 5.674, 9.169], [6.124, 6.903, 6.855], [3.556, 6.285, 2.288], [7.439, 0.151, 10.714], [3.188, 5.512, 7.529], [4.619, 1.231, 9.142], [5.34, 9.91, 6.736], [9.86, 1.847, 0.905], [5.397, 8.978, 2.019], [8.737, 4.843, 1.307], [3.204, 2.627, 7.349], [0.747, 4.692, 7.144], [10.779, 6.668, 2.017], [0.049, 10.3, 6.652], [1.154, 2.565, 9.518], [1.577, 2.573, 5.037], [8.134, 3.611, 6.108], [10.37, 2.155, 7.139], [1.725, 5.327, 10.391], [8.477, 0.871, 5.835], [9.983, 10.505, 9.768], [6.108, 8.834, 9.267], [1.817, 1.522, 1.294], [0.468, 7.44, 7.091], [3.691, 3.704, 0.698], [6.778, 3.046, 0.692], [4.431, 6.559, 9.724], [0.125, 0.816, 3.832], [8.995, 7.622, 10.488], [8.786, 2.952, 8.995], [10.244, 5.604, 9.205], [5.462, 1.862, 5.642], [3.874, 1.843, 3.275], [0.694, 5.412, 4.445], [4.842, 0.741, 0.957], [1.005, 7.887, 9.549], [6.271, 6.955, 4.122], [6.184, 6.446, 1.092], [5.553, 10.516, 3.884], [3.637, 8.323, 4.759], [2.718, 10.726, 6.03], [3.108, 8.418, 7.702], [8.235, 8.402, 2.159], [7.488, 9.281, 5.295], [3.463, 8.42, 0.469], [2.874, 10.064, 2.713], [5.323, 3.754, 9.097], [6.996, 1.463, 7.924], [6.328, 4.325, 3.727], [8.072, 0.408, 3.024], [3.513, 4.56, 4.659], [8.841, 5.728, 4.189], [1.147, 4.003, 2.258], [10.222, 8.352, 4.544], [9.267, 2.935, 3.186], [10.255, 10.185, 1.689]], "Sn": [[5.064, 2.503, 10.704], [5.389, 7.988, 0.112], [1.448, 6.187, 8.384], [1.713, 3.352, 0.433], [0.03, 9.353, 8.351], [5.229, 2.504, 7.486], [5.243, 5.654, 8.167], [10.129, 4.858, 2.855], [8.708, 6.791, 8.624], [2.351, 4.023, 6.17], [7.082, 5.537, 5.425], [6.819, 8.767, 3.479], [10.275, 6.623, 5.5]], "W": [[8.575, 2.212, 7.044], [9.631, 1.062, 2.573], [4.344, 0.253, 2.619], [3.691, 9.285, 6.252]], "Zn": [[8.747, 1.368, 10.136], [6.843, 8.645, 7.213], [2.305, 5.349, 3.365], [0.678, 0.381, 0.153], [5.412, 5.834, 2.791], [8.102, 6.673, 1.215], [6.574, 0.329, 5.5], [8.685, 9.507, 0.278], [10.197, 8.445, 2.652], [2.468, 1.348, 8.561], [1.729, 2.085, 3.2], [6.188, 10.754, 9.315], [4.881, 3.216, 4.443], [10.619, 3.658, 8.583], [0.062, 6.66, 0.12], [3.48, 5.756, 0.395], [7.537, 3.554, 2.406], [7.792, 4.204, 10.264], [9.359, 9.734, 5.587], [0.872, 1.004, 5.826], [3.491, 8.196, 2.566], [2.764, 8.938, 9.62]]}}, "structure_relaxed_by_dft": {"cubic_cell_side_angstrom": 10.744, "positions_angstrom": {"O": [[8.791, 8.65, 7.835], [1.741, 10.46, 9.137], [8.648, 6.168, 6.649], [5.667, 4.378, 6.573], [7.131, 5.665, 9.129], [6.076, 6.89, 6.812], [3.536, 6.265, 2.269], [7.4, 0.157, 10.696], [3.172, 5.504, 7.489], [4.586, 1.22, 9.088], [5.325, 9.874, 6.725], [9.838, 1.855, 0.908], [5.383, 8.969, 2.004], [8.718, 4.816, 1.303], [3.181, 2.641, 7.303], [0.721, 4.705, 7.113], [0.025, 6.633, 2.026], [0.061, 10.272, 6.625], [1.138, 2.535, 9.479], [1.557, 2.576, 5.007], [8.119, 3.633, 6.097], [10.348, 2.15, 7.124], [1.719, 5.289, 10.341], [8.459, 0.882, 5.797], [9.942, 10.482, 9.729], [6.108, 8.793, 9.235], [1.846, 1.497, 1.282], [0.476, 7.438, 7.077], [3.675, 3.689, 0.711], [6.757, 3.019, 0.69], [4.394, 6.56, 9.678], [0.125, 0.786, 3.826], [8.955, 7.598, 10.466], [8.742, 2.956, 8.965], [10.197, 5.592, 9.18], [5.437, 1.838, 5.625], [3.868, 1.829, 3.257], [0.712, 5.375, 4.455], [4.829, 0.727, 0.935], [1.0, 7.862, 9.539], [6.268, 6.937, 4.102], [6.151, 6.4, 1.086], [5.51, 10.465, 3.884], [3.615, 8.264, 4.738], [2.715, 10.691, 6.02], [3.094, 8.361, 7.677], [8.217, 8.366, 2.155], [7.48, 9.248, 5.276], [3.454, 8.412, 0.484], [2.823, 10.023, 2.708], [5.293, 3.748, 9.071], [6.978, 1.454, 7.894], [6.314, 4.304, 3.716], [8.033, 0.369, 3.015], [3.512, 4.554, 4.628], [8.821, 5.707, 4.181], [1.133, 3.975, 2.246], [10.228, 8.319, 4.531], [9.236, 2.907, 3.199], [10.23, 10.149, 1.673]], "Sn": [[5.039, 2.489, 10.663], [5.373, 7.962, 0.12], [1.452, 6.179, 8.364], [1.703, 3.325, 0.428], [0.04, 9.331, 8.323], [5.203, 2.499, 7.454], [5.211, 5.644, 8.13], [10.096, 4.826, 2.86], [8.667, 6.783, 8.606], [2.32, 4.038, 6.124], [7.057, 5.518, 5.406], [6.799, 8.757, 3.463], [10.253, 6.596, 5.498]], "W": [[8.555, 2.215, 7.021], [9.592, 1.046, 2.569], [4.313, 0.229, 2.592], [3.682, 9.238, 6.231]], "Zn": [[8.712, 1.374, 10.11], [6.837, 8.615, 7.179], [2.294, 5.317, 3.328], [0.69, 0.383, 0.138], [5.377, 5.806, 2.798], [8.067, 6.64, 1.232], [6.565, 0.327, 5.474], [8.648, 9.478, 0.289], [10.185, 8.417, 2.639], [2.459, 1.342, 8.502], [1.728, 2.06, 3.185], [6.175, 10.716, 9.268], [4.861, 3.19, 4.423], [10.579, 3.657, 8.567], [0.058, 6.626, 0.134], [3.475, 5.724, 0.387], [7.508, 3.531, 2.395], [7.752, 4.203, 10.232], [9.346, 9.716, 5.549], [0.878, 1.006, 5.802], [3.424, 8.162, 2.573], [2.762, 8.906, 9.594]]}}, "run_times": ["melt and quench on the learned potential PET-MAD-S 1.6 (with VASP's single points, to correct its pressure), 6 runs (99 to 102 atoms): 3,323 to 7,073 s each on 16 vCPUs (AMD EPYC, Intel Xeon).", "r²SCAN+rVV10 relaxation in VASP, 6 runs (99 to 102 atoms): 810 to 2,475 s each on 16 vCPUs (AMD EPYC, Intel Xeon).", "r²SCAN response to a field in VASP, 4 runs (99 to 102 atoms): 1,417 to 3,541 s each on 16 vCPUs (AMD EPYC, Intel Xeon).", "r²SCAN+rVV10 force constants in VASP, 4 runs (99 to 102 atoms): 1,285 to 2,322 s each on 16 vCPUs (AMD EPYC).", "r²SCAN+rVV10 elastic constants in VASP, 6 runs (99 to 102 atoms): 2,754 to 4,553 s each on 16 vCPUs (AMD EPYC, Intel Xeon).", "HSE06 levels in VASP, 4 runs (99 to 102 atoms): 235 to 335 s each on 16 vCPUs (AMD EPYC, Intel Xeon).", "r²SCAN optical spectrum in VASP, 4 runs (99 to 102 atoms): 1,145 to 3,248 s each on 16 vCPUs (AMD EPYC, Intel Xeon)."]}